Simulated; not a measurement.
{"formula": "Y5SiSe4", "space_group": "I4/m", "property": "plasma frequency and Fermi velocity", "method": {"name": "r²SCAN", "program": "The DFT code and BoltzTraP2 26.3.1", "known_error": "In our tests on 28 metals, its plasma frequencies missed the measured ones by 13% in the median and were mostly too high, most of all in the magnets Fe and FeSn, at 1.7 and 2.6 times the measured."}, "notes": ["BoltzTraP2 interpolated the bands from 352 irreducible k-points. The sums over the Fermi surface are at 300 K, without spin–orbit coupling. The plasma frequency is Drude's, unscreened. All electrons are taken to have one mean free path λ, which isn't calculated. Correlations that make electrons heavier are left out."], "values": {"plasma_frequency_eV": 4.49, "rms_fermi_velocity_1e5_m_per_s": 7.04, "resistivity_times_mean_free_path_1e-16_ohm_m2": 17.8, "lowest_plasma_frequency_eV": 4.23, "highest_plasma_frequency_eV": 4.97, "resistivity_times_mean_free_path_along_best_axis_1e-16_ohm_m2": 15.2, "resistivity_times_mean_free_path_along_worst_axis_1e-16_ohm_m2": 19.5}, "structure": {"cell": {"a": 9.165, "c": 5.775}, "sites": [["Y", "2a", 0, 0, 0], ["Y", "8h", 0.2119, 0.4035, 0], ["Si", "2b", 0, 0, 0.5], ["Se", "8h", 0.097, 0.697, 0]], "relaxed_in": "r²SCAN", "starting_structure": "a calculated one from the Alexandria database"}, "ground_state": {"method": "r²SCAN", "program": "dft", "energy_above_hull_meV_per_atom": 0, "magnetic_order": "none"}, "notes_on_the_results": {"notes": ["The plasma frequency is 4.23 eV in the ab plane and 4.97 along c, with a root mean square of 4.49. On their own k-mesh, these sums have 0.38 states per eV and atom at the Fermi level.", "The resistivity times λ is 19.5 × 10⁻¹⁶ Ω m² in the ab plane and 15.2 along c, with a harmonic mean of 17.8."]}, "run_times": {"this_property": ["r²SCAN single point with band energies (10 atoms, 180 k-points, bands at 50 k-points): 21 s on 4 vCPUs (AMD EPYC).", "r²SCAN single point with band energies, 4 runs (10 atoms, 180 k-points): from 9 s (bands at 125 k-points) to 22 s (bands at 320 k-points) on 16 vCPUs (AMD EPYC), summing to 63 s.", "BoltzTraP2, band interpolation and Boltzmann transport, 3 runs (10 atoms, 5 bands): from 5 s (50 irreducible k-points) to 6 s (352 irreducible k-points) on 4 vCPUs (Intel Xeon), summing to 17 s.", "Together these used 19 vCPU-minutes."]}}